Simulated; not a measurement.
{"formula": "La4AuSn8", "space_group": "Pmm2", "property": "electric field gradients and quadrupole couplings", "method": {"name": "r²SCAN", "program": "dft", "known_error": "These runs use's own PAW data, which differ from the ground state's."}, "notes": ["The gradients are for atoms at rest. Vzz is the tensor's principal value of largest size. A coupling is the size of eQVzz/h, for the isotope's tabulated quadrupole moment Q (Stone, IAEA, INDC(NDS)-0833, 2021). A site's number counts its element's sites in the structure's order.", "Spin–orbit coupling is left out, which can move the gradients at and beside Au and Sn. In our tests it moved some heavy elements' by next to nothing, and Bi's in Bi₂Se₃ by over half."], "caution": "Some of these results are doubtful; see the notes after them.", "values": {"sites": {"La1": {"Vzz_1e21_V_per_m2": -4.6, "asymmetry": 0.79, "isotope": "139La", "quadrupole_coupling_size_MHz": 22.9, "highest_NQR_line_MHz": 4.58}, "La2": {"Vzz_1e21_V_per_m2": -2.71, "asymmetry": 0.32, "isotope": "139La", "quadrupole_coupling_size_MHz": 13.5, "highest_NQR_line_MHz": 2.87}, "La3": {"Vzz_1e21_V_per_m2": -2.29, "asymmetry": 0.31, "isotope": "139La", "quadrupole_coupling_size_MHz": 11.4, "highest_NQR_line_MHz": 2.42}, "La4": {"Vzz_1e21_V_per_m2": 3.49, "asymmetry": 0.88, "isotope": "139La", "quadrupole_coupling_size_MHz": 17.4, "highest_NQR_line_MHz": 3.42}, "Au": {"Vzz_1e21_V_per_m2": 2.3, "asymmetry": 0.03, "Vzz_axis": "along b", "isotope": "197Au", "quadrupole_coupling_size_MHz": 30.4, "highest_NQR_line_MHz": 15.2}, "Sn1": {"Vzz_1e21_V_per_m2": -24.8, "asymmetry": 0.09}, "Sn2": {"Vzz_1e21_V_per_m2": -10.2, "asymmetry": 0.12}, "Sn3": {"Vzz_1e21_V_per_m2": -17.4, "asymmetry": 0.66}, "Sn4": {"Vzz_1e21_V_per_m2": -19.4, "asymmetry": 0.31}, "Sn5": {"Vzz_1e21_V_per_m2": -21.3, "asymmetry": 0.52}, "Sn6": {"Vzz_1e21_V_per_m2": -19.9, "asymmetry": 0.65}, "Sn7": {"Vzz_1e21_V_per_m2": -15.0, "asymmetry": 0.56}, "Sn8": {"Vzz_1e21_V_per_m2": -25.6, "asymmetry": 0.06}}}, "structure": {"cell": {"a": 4.457, "b": 4.544, "c": 18.655}, "sites": [["La", "1a", 0, 0, 0], ["La", "1b", 0, 0.5, 0.4854], ["La", "1c", 0.5, 0, 0.2053], ["La", "1d", 0.5, 0.5, 0.6982], ["Au", "1a", 0, 0, 0.7703], ["Sn", "1a", 0, 0, 0.349], ["Sn", "1a", 0, 0, 0.6273], ["Sn", "1b", 0, 0.5, 0.1555], ["Sn", "1b", 0, 0.5, 0.8608], ["Sn", "1c", 0.5, 0, 0.5298], ["Sn", "1c", 0.5, 0, 0.8611], ["Sn", "1d", 0.5, 0.5, 0.0548], ["Sn", "1d", 0.5, 0.5, 0.342]], "relaxed_in": "r²SCAN", "starting_structure": "a calculated one from the Alexandria database"}, "ground_state": {"method": "r²SCAN", "program": "dft", "energy_above_hull_meV_per_atom": 24, "magnetic_order": "none"}, "notes_on_the_results": {"notes": ["At Au, a coarser mesh of k-points changes the gradient by 14%.", "By Löwdin's projections in the DFT code, Au's d orbitals hold 9.59 electrons, and dxy + dx²−y² − (dxz + dyz)/2 − dz² is +0.01, with z along the axis of Vzz. These counts move charge from anions to cations, so they compare only between sites with like neighbours, and to about 0.03 electron. A positive imbalance makes Vzz more positive, but uneven p orbitals, which aren't counted, often outweigh it.", "The gradient at Au is less sure than the known error says. Those of linear gold(I) were 11 to 38% too small, and those of square-planar gold(III) up to 1.9 mm/s off, most of all where the measured one is near zero.", "At La1, La2, La3, La4, Sn1, Sn2, Sn3, Sn4, Sn5, Sn6, Sn7 and Sn8, a coarser mesh of k-points may change the gradient by up to a quarter, or by 0.04 × 10²¹ V/m² where it is small.", "Where the asymmetry is near 1, Vzz's sign and axis say little."]}, "run_times": {"this_property": ["r²SCAN single point with electric field gradients (13 atoms, 504 k-points): 5.5 min on 4 vCPUs (Intel Xeon).", "r²SCAN single point with electric field gradients on a coarser k-mesh as a check (13 atoms, 252 k-points): 3.8 min on 4 vCPUs (Intel Xeon).", "r²SCAN single point (13 atoms, 252 k-points): 40 s on 16 vCPUs (Intel Xeon).", "Together these used 48 vCPU-minutes."]}}